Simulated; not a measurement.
{"formula": "BaMnIrO6", "space_group": "P312", "property": "surface energy and band edges", "of": {"face": "(1 0 -1 1)", "terminations": ["0.5 O (out of 2 O), with 2 O at 1.33 Å and Ir at 1.83 Å beneath it as cut", "1.5 O (out of 2 O), with Mn at 0.49 Å beneath it as cut"]}, "method": {"name": "r²SCAN+U (U = 1.7 eV on Mn) on a slab, with HSE06 for the band edges that are marked so", "program": "dft"}, "notes": ["The cut shares one plane's atoms unevenly between the two sides, and a face that ends in a whole plane can have very different values.", "The cut breaks 6.7 Ba–O (2.67 Å), 4.0 Mn–O (1.90 Å) and 1.3 Ir–O (1.93 Å) bonds per nm², for the two new faces together.", "The slab's two sides differ, so its energy and stress are their means, and any pair of numbers is in the order of the terminations.", "With a U, the d or f electrons at a face may have several states, and no other was sought.", "The slab is bare and stoichiometric. A learned potential (PET-OMat) chose its cut and starting positions, from which r²SCAN+U relaxed it, with its middle held.", "The values leave out spin–orbit coupling.", "The remaining notes are on the crystal's structure and ground state.", "The magnetic orders were compared without spin–orbit coupling, which is strong on Ir, and can change which is lowest.", "r²SCAN+U can choose the wrong magnetic order, or give one to a crystal that really has none."], "caution": "Some of these results are doubtful; see the notes after them.", "values": {"mean_surface_energy_J_per_m2": null, "ionisation_energy_eV": null, "electron_affinity_eV": null}, "structure": {"cell": {"a": 5.111, "c": 5.752}, "sites": [["Ba", "1a", 0, 0, 0], ["Mn", "1d", "1/3", "2/3", 0.5], ["Ir", "1f", "2/3", "1/3", 0.5], ["O", "6l", 0.0043, 0.384, 0.6838]], "relaxed_in": "r²SCAN+U (U = 1.7 eV on Mn)", "starting_structure": "a calculated one from the Alexandria database", "slab": {"atoms": 90, "thickness_A": 17.5, "surface_cell": {"a": 5.11, "b": 14.52, "gamma": 90.0}}}, "ground_state": {"method": "r²SCAN+U", "program": "dft", "energy_above_hull_meV_per_atom": 0, "magnetic_order": "antiferromagnetic"}, "notes_on_the_results": {"notes": ["The slab, or the cell that it's set against, may not have kept the crystal's state of spins and orbitals, since the slab has under a quarter of that cell's gap. So its figures are unreliable, and none is given as a value.", "The remaining notes are on the crystal's structure and ground state.", "The crystal has moments on Ir, which has no U, and in our tests on such compounds the gap in r²SCAN+U was typically a third of HSE06's."], "on_the_method": {"known_error": "None applies, since it gives no value."}}, "run_times": {"this_property": ["The learned potential PET-OMat, first guess at the structure, which DFT may not use (18 atoms): 10 s on 4 vCPUs (AMD EPYC).", "The learned potential PET-OMat, screening and relaxations of candidate slabs, 4 runs: from 73 s (at most 96 atoms, 1 face) to 9.8 min (at most 200 atoms, 5 faces) on 16 vCPUs (AMD EPYC), summing to 21 min.", "r²SCAN+U single point, 21 runs (spin-polarised): from 18 s (18 atoms, 144 k-points) to 17 min (90 atoms, 55 k-points, cell with vacuum) on 16 vCPUs, summing to 1.7 h.", "r²SCAN+U single point (18 atoms, 120 k-points, spin-polarised): 66 s on 4 vCPUs (AMD EPYC).", "r²SCAN+U relaxation in a fixed cell, 8 runs (spin-polarised, cell with vacuum): from 79 s (54 atoms, 10 k-points, 6 steps) to 13 min (90 atoms, 24 k-points, 7 steps) on 16 vCPUs (AMD EPYC), summing to 37 min.", "HSE06 single point with band energies (18 atoms, 32 k-points, bands at 2 k-points, spin-polarised): 52 s on 16 vCPUs (AMD EPYC).", "r²SCAN+U single point with band energies, 2 runs (18 atoms, bands at 1 k-point, spin-polarised): 13 s (32 k-points) and 19 s (75 k-points) on 4 vCPUs (AMD EPYC).", "r²SCAN+U single point with band energies, 2 runs (spin-polarised, cell with vacuum): 5.4 min (72 atoms, 24 k-points, bands at 29 k-points) and 11 min (90 atoms, 55 k-points, bands at 22 k-points) on 16 vCPUs (AMD EPYC).", "HSE06 single point, 3 runs (8 k-points, spin-polarised, cell with vacuum): from 4.2 min (36 atoms) to 9.3 min (54 atoms) on 16 vCPUs (AMD EPYC), summing to 21 min.", "Together these used 53 vCPU-hours.", "These runs were for 5 cuts of its faces together."]}}